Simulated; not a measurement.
{"formula": "U3Ni3Sb4", "space_group": "I-43d", "property": "magnetic ground state among collinear orders", "method": {"name": "r²SCAN", "program": "dft", "known_error": "On compounds of Ce, Yb and the actinides in our tests, it told rightly whether a magnet has a net moment or is an antiferromagnet in 29 of 41, and gave moments to 30 of 43 that have no magnetic order."}, "notes": ["The moments are spins alone, and a site's is that within a sphere whose radius is about 0.4 of its atom's shortest bond.", "The values with spin–orbit coupling rest on a further run, with no atom moved and the spins started along c. All the others leave it out.", "A partly filled 5f shell has several states in r²SCAN, and a calculation can end in one that is up to 0.1 eV per atom above the lowest, with another gap and another ranking of the magnetic orders.", "The moments on uranium are the spins alone, without the orbital moment, which opposes the spin and is usually as large or larger. The real moments on uranium, and their order, may be quite different, or they may vanish.", "The ground state's band edges weren't searched for again with spin–orbit coupling, so its gap with that may be too wide. The ground state's two gaps alone don't show whether spin–orbit coupling has inverted the bands."], "caution": "Some of these results are doubtful; see the notes after them.", "structure": {"cell": {"a": 9.433}, "sites": [["U", "12a", 0.375, 0, 0.25], ["Ni", "12b", 0.875, 0, 0.25], ["Sb", "16c", 0.0809, 0.0809, 0.0809]], "relaxed_in": "r²SCAN", "starting_structure": "a calculated one from the Materials Project"}, "values": {"magnetic_order": "ferromagnetic", "kind_of_order_is_decided_in_this_method": false, "net_moment_μB_per_formula_unit": 6.0, "magnetisation_T": 0.33, "site_moments_μB": {"U": [2.05, 2.03], "Ni": -0.22, "Sb": -0.05}, "with_spin_orbit": {"sizes_of_spin_moments_μB": {"U": 1.89, "Ni": 0.18}, "net_spin_moment_μB_per_formula_unit": 5.68}, "without_it_on_the_same_k_points": {"sizes_of_spin_moments_μB": {"U": 2.04, "Ni": 0.22}, "net_spin_moment_μB_per_formula_unit": 6.0}, "list_of_orders": [{"order": "spins opposed in half of the U–U pairs at 4.41 Å and 2/3 at 5.27 Å", "energy_meV_per_magnetic_atom": -0.5}, {"order": "spins opposed in 2/3 of the U–U pairs at 4.41 Å and none at 5.27 Å", "energy_meV_per_magnetic_atom": -0.1}, {"order": "parallel spins", "energy_meV_per_magnetic_atom": 0}, {"order": "spins opposed in half of the U–U pairs at 4.41 Å and half at 5.27 Å", "energy_meV_per_magnetic_atom": 1.3}]}, "ground_state": {"method": "r²SCAN", "program": "dft", "energy_above_hull_meV_per_atom": 0}, "notes_on_the_results": {"notes": ["By their coarse meshes of k-points, the list's energies can be several meV off.", "The magnetic order is undecided, since the lowest states are too close to rank with confidence. One of them has opposed spins and no net moment, and the values are for another.", "No state is clearly lower than this one, of those found from nine collinear starts. The list's distances and energies, per U, are from rougher runs with fewer k-points, on the structure to which parallel spins first relaxed. With the two compared states relaxed and with the full k-points, the best other state lies 0.1 meV per U lower. That is so slight that parallel spins are shown by convention. The list leaves out further states, from +1.5 up.", "Parallel spins gain 5.8 meV per U by a distortion that changes the crystal's symmetry, to which an opposed order led, and the comparison allows for that. Much of that gain may come from another filling of the f orbitals, and not from the atoms' moves.", "A distortion to a lower symmetry strains the crystal by up to 0.4% and shifts atoms by up to 0.02 Å, which is averaged out in the structure that is given.", "Without spin–orbit coupling, a narrow gap in r²SCAN of a compound of Sb, Te, Hg or Tl can be too wide as well as too narrow."]}}